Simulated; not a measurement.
{"formula": "La3PdAg2", "space_group": "Cmmm", "property": "optical response and colour of a metal", "method": {"name": "r²SCAN", "program": "dft", "known_error": "In our tests on 21 metals, its reflectance near 633 nm missed the measured one by 4 percentage points in the median, but by 19 to 28 in copper, TiN and AuAl₂, and in an earlier test by 38 in VN."}, "notes": ["The spectrum is that of independent particles, without local fields or spin–orbit coupling. The free electrons' damping isn't calculated, but taken as 0.1 eV. The transitions between bands are smeared by 0.1 eV, and their lifetimes, which would smooth peaks and dips, are left out.", "A reflectance is a flat surface's at normal incidence, and the colour is that of its mirror reflection in daylight. They and ε are means over polarisations. The film is free-standing and has that mean ε, and the sunlight is AM1.5G. The sphere is far smaller than the wavelength, and a value for a range is a mean over photon energy. The dip is the lowest clear local minimum from 390 to 750 nm, and its place is only rough.", "r²SCAN puts the filled d bands of Ag too high, so any transitions from them begin too low, in a true metal by some tenths of an eV. r²SCAN misplaces the f levels of La, so the transitions from or to them are unreliable.", "The lowest plasmon is taken as the first energy at which ε₁ rises through zero with an ε₂ under 2, or under 5 if that zero is sharp. The strongest peak of energy loss can lie far higher. Over 8 eV ε₁ often grazes zero, so the plasmon can be many eV wide, and another zero could have counted. Its energy hasn't been tested against measurement."], "structure": {"cell": {"a": 5.299, "b": 15.97, "c": 3.766}, "sites": [["La", "2a", 0, 0, 0], ["La", "4i", 0, 0.3469, 0], ["Pd", "2c", 0.5, 0, 0.5], ["Ag", "4j", 0, 0.1819, 0.5]], "relaxed_in": "r²SCAN", "starting_structure": "a calculated one from the Alexandria database"}, "values": {"unscreened_plasma_energy_of_free_electrons_eV": 4.23, "least_unscreened_plasma_energy_over_polarisations_eV": 3.74, "polarisation_of_plasmon_and_onset": "along a", "lowest_plasmon_eV": 10.62, "interband_onset_eV": null, "reflectance_percent": {"450 nm": 48, "550 nm": 52, "633 nm": 43, "650 nm": 44}, "permittivity_at_633_nm": {"ε1": 0.89, "ε2": 11}, "dip_in_reflectance": {"wavelength_nm": 620, "reflectance_percent": 43}, "interband_ε2": {"0.5 eV": 64, "0.75 eV": 35, "1 eV": 22, "1.25 eV": 17, "1.5 eV": 13, "2 eV": 12, "3 eV": 8.2, "5 eV": 6.7}, "colour_CIELAB": {"L*": 76, "a*": -10, "b*": 1, "C*": 10}, "sunlight_absorbed_by_an_opaque_piece_percent": 42, "daylight_through_a_10_nm_film_percent": 30, "width_of_hyperbolic_range_eV": 0.0, "absorption_of_a_small_sphere_in_water_um2_per_um3": {"400 to 700 nm": 23, "700 to 1350 nm": 8.6}, "mean_interband_ε2_from_800_to_2500_nm": 27}, "ground_state": {"method": "r²SCAN", "program": "dft", "energy_above_hull_meV_per_atom": 28, "magnetic_order": "none"}, "notes_on_the_results": {"notes": ["The free electrons' plasma energy is 4.23 eV (4.5 along a, 3.7 along b and 4.4 along c). The plasmon is given for light polarised along a, where the crystal conducts best. That polarisation's ε₁ first rises through zero at 1.95 eV, but with an ε₂ of 11 that is too damped to count as a plasmon. The lowest zero that is sharp, or has little loss, is the plasmon at 10.62 eV.", "Up to 8 eV, the mean ε₂ of the transitions between bands has a local peak of 18 at 2.2 eV. For light polarised along a, the ε₂ of the transitions between bands is already over 1 at 0.3 eV, the lowest energy that is looked at, so no onset is given. A clear window, in which it stays under 1 just above the plasmon, is looked for only where the plasmon lies under 5 eV.", "At 633 nm, depending on the polarisation, it reflects 43% along a, 45% along b and 41% along c, a contrast of 4 points.", "Between 0.5 and 5 eV, a small sphere of it in water absorbs with its most prominent peak at 1.84 eV, where its cross-section for each volume is 17 μm² per μm³ and ε is −2.0 + 11i for the polarisation that absorbs most. By 5 eV that cross-section has risen further, to 68. The sphere's plasmon needs ε₁ near −3.5 and a small ε₂.", "From 5.59 eV to 5.85 eV, ε₁ is negative for one polarisation and positive for another, and that is the widest of several such stretches. But to count as hyperbolic it has to be larger in size than ε₂ in both, and no such range is 0.05 eV wide. Within that stretch it comes nearest at 5.77 eV, where ε is −0.30 + 6.4i along a, −0.51 + 7.6i along b and 0.42 + 6.3i along c."]}, "run_times": {"this_property": ["r²SCAN single point with independent-particle optics (6 atoms, 384 k-points, 192-point k-mesh for the optics, 133 bands, k·p interpolation between the k-points): 78 s on 4 vCPUs (AMD EPYC)."]}}